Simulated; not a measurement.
{"film": "amorphous HfSiO₄", "guest": "Ta", "method": "Plane-wave PAW DFT in our DFT code, at Γ, in fixed periodic cells with one added atom of the guest. Many starts were proposed by a learned potential, and r²SCAN found every structure here, with a cutoff of 330 eV, coarse grids and a held total spin. Energies are single points at those structures, with a free spin and the program's search for lower electronic states, in r²SCAN, r²SCAN+rVV10 and PBEsol at 570 eV, and in HSE06 and DD-PBE0 at 510 eV. (The cutoffs are smooth, and the program's warnings quote their upper ends, 10% higher.) Another method may prefer another site, spin or path than r²SCAN's. DD-PBE0 is PBE0 with 1/ε∞ of exact exchange, here 0.33. A full shell with a wide gap was tested for a magnetic state only in r²SCAN. There is no spin–orbit coupling, and no thermal or zero-point term. A cell's highest filled and lowest empty Kohn–Sham levels are given where they lie at the guest, shifted for its images, which can put them outside the gap.", "cells": "The film is modelled by 6 periodic cells, with no surface, which were chosen from 8 for a low energy, a wide gap and few dangling bonds. First the learned potential PET-MAD-S 1.6 quenched them from the melt at a median rate of about 70 K/ps, with springs to keep hot anions from pairing. r²SCAN, in an earlier build of our DFT code, then aged each by keeping whichever of over 100 local disturbances lowered it, and r²SCAN+rVV10 relaxed it to zero stress. This record uses 3 of them.", "check_against_measurements": "We found no measured energy of solution or charge level to check these against. Ten ions' bonds in silica, two silicate glasses and As₂Se₃ were a mean of 3.7% from those in X-ray absorption, and mostly too long, which missed our mark of 3%. The measured ions have compensating charges nearby, which these lack, and six are in a glass of another composition.", "known_errors": "Cells scatter by a median 0.14 eV, and in 10 trials another seed's first search moved the stablest energy by a mean of 0.15 eV (each about 6% of a typical one), and at worst by 0.65 eV. In cells four times as large, 9 energies at charge +1 moved by a mean of 0.02 eV (about 1%), 16 at +2 by 0.10 eV (2%), and 10 at higher charges by 0.25 eV (5%), and at worst by 0.53 eV. About a tenth of charged sites have a potential that is centred away from the guest, and can be further off. VASP's r²SCAN, at the same structures, differed from 21 energies of solution by a mean of 0.04 eV (1.5%). A search twice as hard found a site over 0.1 eV lower for 16 of 81 charges, and ended that much higher for 3. Real films have rarer and deeper sites, and other defects, than a few small cells do, and their density may differ.", "film_alone": {"atoms_in_a_cell": {"Hf": 18, "O": 72, "Si": 18}, "density_g_per_cm3": 5.52, "r²SCAN_permittivity_at_Γ_as_a_median_of_three_cells": {"static": 8.7, "optical": 3.03}, "gap_at_Γ_eV": {"r²SCAN": 4.81, "r²SCAN+rVV10": 4.77, "PBEsol": 4.25, "HSE06": 5.96, "DD-PBE0": 7.52}}, "definitions": "An energy of solution is that of moving one atom from its own crystal (bcc Ta, relaxed in each semilocal method on a dense mesh), or from the vacuum, to the lowest site found in a cell. Any electrons go to or from the middle of that method's gap. A real contact sets another Fermi level, and each eV higher adds the charge × 1 eV, so a negative energy needn't mean that the metal dissolves. A charge is the whole cell's, and needn't be the guest's oxidation state. Its images are corrected by Kumagai and Oba's scheme. Charges from 0 to +4 were tried. A learned potential relaxed over 100 starts in a cell, in its voids and its bonds, and at each charge r²SCAN relaxed the lowest few and some others. In cell 1 r²SCAN also started from low sites found there for Ga, Cu and Mg. In cell 2 r²SCAN also started from low sites found there for Ge, Au and Hf. In cell 3 r²SCAN also started from low sites found there for Ni, W and Zn. The guest replaces no atom, so a slow reaction with the film could end lower. A charge has values only if r²SCAN leaves no loose electron, hole or spin in the film in at least half of the cells, though the film's own bonds may take up or give a pair of electrons. A level under 0 or over the gap lies in a band. Two of the film's atoms count as bonded up to 0.33 Å over their covalent radii's sum, unless both are Si, Ge, B or P and they share two or more N, O or C neighbours. A bond is listed as broken or made only if their distance also changes by over 0.5 Å, and a metal's contacts with metals, Si or Ge aren't listed.", "stablest_charge_at_mid-gap": {"r²SCAN": "+3", "r²SCAN+rVV10": "+3", "PBEsol": "+3", "HSE06": "+4", "DD-PBE0": "+4"}, "its_mean_energy_of_solution_eV": {"from_the_free_atom": {"r²SCAN": -7.28, "r²SCAN+rVV10": -7.83, "PBEsol": -8.04, "HSE06": -7.45, "DD-PBE0": -7.85}}, "references'_moments_μB": {"the_free_atom": 3.0}, "mean_charge_levels_over_the_valence_edge_eV": {"r²SCAN": {"+4/+3": 2.16, "+3/+2": 2.65, "+2/+1": 3.17, "+1/0": 3.73}, "r²SCAN+rVV10": {"+4/+3": 2.15, "+3/+2": 2.66, "+2/+1": 3.15, "+1/0": 3.71}, "PBEsol": {"+4/+3": 1.87, "+3/+2": 2.42, "+2/+1": 2.73, "+1/0": 3.29}, "HSE06": {"+4/+3": 3.0, "+3/+2": 3.44, "+2/+1": 3.97, "+1/0": 4.57}, "DD-PBE0": {"+4/+3": 3.92, "+3/+2": 4.34, "+2/+1": 4.9, "+1/0": 5.5}}, "methods_agree_on": {"the_stablest_charge": false, "the_sign_from_its_crystal": true, "the_sign_from_the_free_atom": true}, "by_charge": {"0": {"mean_from_its_crystal_eV": {"r²SCAN": 2.97, "r²SCAN+rVV10": 2.84, "PBEsol": 2.97}, "mean_from_the_free_atom_eV": {"r²SCAN": -4.94, "r²SCAN+rVV10": -5.47, "PBEsol": -5.96, "HSE06": -4.39, "DD-PBE0": -4.25}, "r²SCAN_lowest_sites": {"cell 1": {"from_its_crystal_eV": 3.36, "film's_bonds_changed": {"broken": {"Hf–O": 2, "Si–O": 3}, "made": {"Hf–O": 3, "Si–O": 1}}, "guest's_Bader_charge_e": 1.98, "cell's_moment_μB": 1.0, "guest's_Hirshfeld_moment_μB": 0.74, "highest_filled_level": {"over_the_film's_valence_edge_eV": 2.28, "share_on_the_guest": 0.64}, "lowest_empty_level": {"over_the_film's_valence_edge_eV": 4.02, "share_on_the_guest": 0.52}, "atoms_within_3.6_Å_of_the_guest_xyz": "O 0.88 -1.12 1.26; O -1.43 1.03 -0.81; O 0.63 -0.19 -2.18; O 1.28 1.94 -1.10; Si -1.07 -2.35 0.21; Si -1.65 1.46 1.41; Si 1.95 0.79 -2.04; Si 0.26 -1.74 2.71; O 3.10 0.06 -1.23; O -0.63 -3.04 1.74"}, "cell 2": {"film's_bonds_changed": {"broken": {"Hf–O": 1, "Si–O": 1}, "made": {"Hf–O": 1}}, "neighbours_Å": "O 1.90, O 1.97, O 2.18, Si 2.79, O 2.96", "guest's_Bader_charge_e": 1.64, "cell's_moment_μB": 1.0, "guest's_Hirshfeld_moment_μB": 0.58, "highest_filled_level": {"over_the_film's_valence_edge_eV": 2.69, "share_on_the_guest": 0.48}, "lowest_empty_level": {"over_the_film's_valence_edge_eV": 3.99, "share_on_the_guest": 0.35}}, "cell 3": {"film's_bonds_changed": {"broken": {"Hf–O": 7, "Si–O": 2}, "made": {"Hf–O": 6}}, "neighbours_Å": "O 1.89, O 1.90, O 1.95, O 2.22, Si 2.65", "guest's_Bader_charge_e": 2.39, "cell's_moment_μB": 1.0, "guest's_Hirshfeld_moment_μB": 0.58, "highest_filled_level": {"over_the_film's_valence_edge_eV": 3.01, "share_on_the_guest": 0.47}, "lowest_empty_level": {"over_the_film's_valence_edge_eV": 4.31, "share_on_the_guest": 0.36}, "atoms_within_3.6_Å_of_the_guest_xyz": "O 0.32 -1.82 -0.39; O 0.73 1.02 1.43; O -1.18 0.73 -1.37; O 1.23 0.39 -1.80; Si -2.11 -0.59 1.48; Hf -0.70 -3.03 0.78; Si 2.85 0.25 -1.70; Hf -0.15 1.36 -3.10; Si 1.42 1.20 2.93; O 3.30 1.22 -0.49; O -3.50 -0.08 0.76"}}}, "+1": {"mean_from_its_crystal_eV": {"r²SCAN": 1.65, "r²SCAN+rVV10": 1.51, "PBEsol": 1.8}, "mean_from_the_free_atom_eV": {"r²SCAN": -6.27, "r²SCAN+rVV10": -6.79, "PBEsol": -7.13, "HSE06": -5.98, "DD-PBE0": -5.99}, "r²SCAN_lowest_sites": {"cell 1": {"from_its_crystal_eV": 1.31, "charge_correction_in_that_eV": 0.21, "film's_bonds_changed": {"broken": {"Hf–O": 4, "Si–O": 2}, "made": {"Hf–O": 4}}, "guest's_Bader_charge_e": 1.84, "cell's_moment_μB": 2.0, "guest's_Hirshfeld_moment_μB": 1.42, "highest_filled_level": {"over_the_film's_valence_edge_eV": 3.55, "share_on_the_guest": 0.62}}, "cell 2": {"charge_correction_in_that_eV": 0.2, "film's_bonds_changed": {"made": {"Hf–O": 1}}, "neighbours_Å": "O 1.90, O 2.08, O 2.17, O 2.19", "guest's_Bader_charge_e": 1.41, "cell's_moment_μB": 0, "highest_filled_level": {"over_the_film's_valence_edge_eV": 2.58, "share_on_the_guest": 0.44}}, "cell 3": {"charge_correction_in_that_eV": 0.32, "film's_bonds_changed": {"broken": {"Hf–O": 6, "Si–O": 2}, "made": {"Hf–O": 6}}, "neighbours_Å": "O 1.84, O 1.88, O 1.88, O 2.12, Si 2.74", "guest's_Bader_charge_e": 2.71, "cell's_moment_μB": 0, "lowest_empty_level": {"over_the_film's_valence_edge_eV": 3.79, "share_on_the_guest": 0.55}}}}, "+3": {"mean_from_the_free_atom_eV": {"r²SCAN": -7.28, "r²SCAN+rVV10": -7.83, "PBEsol": -8.04, "HSE06": -7.43, "DD-PBE0": -7.7}, "r²SCAN_lowest_sites": {"cell 1": {"from_its_crystal_eV": -0.28, "charge_correction_in_that_eV": 1.71, "film's_bonds_changed": {"broken": {"Hf–O": 5, "Si–O": 2}, "made": {"Hf–O": 4}}, "neighbours_Å": "O 1.89, O 1.90, O 2.06, O 2.10, Si 2.60", "guest's_Bader_charge_e": 2.46, "cell's_moment_μB": 0, "highest_filled_level": {"over_the_film's_valence_edge_eV": -0.77, "share_on_the_guest": 0.33}, "lowest_empty_level": {"over_the_film's_valence_edge_eV": 2.62, "share_on_the_guest": 0.62}}, "cell 2": {"charge_correction_in_that_eV": 1.47, "film's_bonds_changed": {"broken": {"Hf–O": 1}, "made": {"Hf–O": 2}}, "neighbours_Å": "O 1.88, O 1.98, O 2.03, O 2.05, O 2.62", "guest's_Bader_charge_e": 2.17, "cell's_moment_μB": 0, "highest_filled_level": {"over_the_film's_valence_edge_eV": 0.89, "share_on_the_guest": 0.46}, "lowest_empty_level": {"over_the_film's_valence_edge_eV": 2.84, "share_on_the_guest": 0.48}}, "cell 3": {"charge_correction_in_that_eV": 1.83, "film's_bonds_changed": {"made": {"Hf–O": 1}}, "neighbours_Å": "O 2.06, O 2.12, O 2.12, O 2.13, O 2.18, O 2.94", "guest's_Bader_charge_e": 2.14, "cell's_moment_μB": 2.0, "guest's_Hirshfeld_moment_μB": 1.49, "highest_filled_level": {"over_the_film's_valence_edge_eV": 1.98, "share_on_the_guest": 0.65}, "lowest_empty_level": {"over_the_film's_valence_edge_eV": 3.25, "share_on_the_guest": 0.56}}}}, "+4": {"mean_from_its_crystal_eV": {"r²SCAN+rVV10": 0.71}, "mean_from_the_free_atom_eV": {"r²SCAN": -7.04, "r²SCAN+rVV10": -7.59, "PBEsol": -7.79, "HSE06": -7.45, "DD-PBE0": -7.85}, "r²SCAN_lowest_sites": {"cell 1": {"from_its_crystal_eV": 0.14, "charge_correction_in_that_eV": 2.24, "film's_bonds_changed": {"broken": {"Hf–O": 4, "Si–O": 1}, "made": {"Hf–O": 5, "Si–O": 1}}, "neighbours_Å": "O 1.89, O 1.95, O 1.98, O 1.99, O 2.39", "guest's_Bader_charge_e": 2.5, "cell's_moment_μB": 1.0, "guest's_Hirshfeld_moment_μB": 0.72, "highest_filled_level": {"over_the_film's_valence_edge_eV": 1.56, "share_on_the_guest": 0.62}, "lowest_empty_level": {"over_the_film's_valence_edge_eV": 3.15, "share_on_the_guest": 0.5}}, "cell 2": {"charge_correction_in_that_eV": 2.36, "film's_bonds_changed": {"broken": {"Hf–O": 3, "Si–O": 1}, "made": {"Hf–O": 3, "Si–O": 2}}, "guest's_Bader_charge_e": 2.54, "cell's_moment_μB": 1.0, "guest's_Hirshfeld_moment_μB": 0.71, "highest_filled_level": {"over_the_film's_valence_edge_eV": 1.36, "share_on_the_guest": 0.59}, "lowest_empty_level": {"over_the_film's_valence_edge_eV": 3.14, "share_on_the_guest": 0.43}}, "cell 3": {"charge_correction_in_that_eV": 3.18, "film's_bonds_changed": {"broken": {"Hf–O": 1}, "made": {"Hf–O": 1}}, "neighbours_Å": "O 1.97, O 1.98, O 2.06, O 2.13, O 2.14, O 2.64", "guest's_Bader_charge_e": 2.6, "cell's_moment_μB": 1.0, "guest's_Hirshfeld_moment_μB": 0.77, "highest_filled_level": {"over_the_film's_valence_edge_eV": 0.9, "share_on_the_guest": 0.65}, "lowest_empty_level": {"over_the_film's_valence_edge_eV": 2.16, "share_on_the_guest": 0.63}}}}}, "doubts": ["The cells are too small for a higher charge, which may be stabler.", "Some of these results are doubtful; see the notes after them."], "notes_on_the_results": {"doubts": ["At charge +1, the cells' sites rank quite differently in PBEsol than in r²SCAN, so the mean there is probably too high, and its levels unsure."]}, "run_times": ["the guest's starting places, by geometry alone, 3 runs: 5 to 6 s each on 4 vCPUs (AMD EPYC 9755).", "relaxations with a learned potential, and not DFT, 30 runs (109 atoms): 4 to 19 s each on one shared H100.", "relaxations at each charge, in r²SCAN at the searches' cutoff, in our DFT code, 3 runs (109 atoms): 242 to 283 s each on one H100.", "relaxations at each charge, in r²SCAN at the searches' cutoff, in our DFT code, 17 runs (109 atoms): 432 to 2,784 s each on 4 vCPUs (AMD EPYC, AMD EPYC 9755).", "single points in r²SCAN, then r²SCAN+rVV10, then PBEsol, with the search for lower states, in our DFT code, 18 runs (108 to 109 atoms): 161 to 718 s each on 8 vCPUs (AMD EPYC, AMD EPYC 9755).", "single points in HSE06, then DD-PBE0, with the search for lower states, in our DFT code, 3 runs (108 atoms): 18 to 23 s each on one H200.", "relaxations of the film with the guest taken out, in r²SCAN at the searches' cutoff, in our DFT code, 3 runs (108 atoms): 802 to 1,409 s each on 4 vCPUs (AMD EPYC 9755).", "single points in r²SCAN, with the search for lower states, in our DFT code, 3 runs (108 atoms): 97 to 414 s each on 8 vCPUs (AMD EPYC 9755).", "single points in HSE06, then DD-PBE0, with the search for lower states, in our DFT code, 15 runs (109 atoms): 33 to 72 s each on one H100.", "the free atom in r²SCAN, in our DFT code (1 atoms): 185 s on 8 vCPUs (Intel Xeon).", "the free atom in r²SCAN+rVV10, in our DFT code (1 atoms): 312 s on 8 vCPUs (Intel Xeon).", "the free atom in PBEsol, in our DFT code (1 atoms): 91 s on 8 vCPUs (AMD EPYC).", "the free atom in HSE06, in our DFT code (1 atoms): 146 s on 8 vCPUs (AMD EPYC).", "the free atom in DD-PBE0, in our DFT code (1 atoms): 204 s on 8 vCPUs (AMD EPYC 9755).", "the guest's own crystal, relaxed in r²SCAN, in our DFT code (1 atoms): 25 s on 8 vCPUs (Intel Xeon).", "the guest's own crystal, relaxed in r²SCAN+rVV10, in our DFT code (1 atoms): 25 s on 8 vCPUs (Intel Xeon).", "the guest's own crystal, relaxed in PBEsol, in our DFT code (1 atoms): 19 s on 8 vCPUs (AMD EPYC)."]}